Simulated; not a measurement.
{"formula": "Ba3Pd3Ga8", "space_group": "Immm", "property": "relaxed structure and formation energy", "method": {"name": "r²SCAN", "program": "dft", "known_error": "On alloys and other crystals with few anions or none in our tests, it missed measured formation enthalpies by 0.05 eV per atom and volumes by 1.5% on average. Its competing phases and elements may have used any of our builds. Put on one zero, their energies agreed within 0.13 meV per atom in nine of ten, but about one magnetic run in fifty ended in another state."}, "notes": ["A learned potential took the relaxation's first steps, and DFT finished it. No distortion of lower symmetry was looked for, except any that an order of spins or orbitals brings, so the crystal may be unstable against one.", "The hull is built from a list of measured and predicted phases of these elements, in the same method. Most of those were relaxed by a learned potential and then loosely by DFT, which in a few left the potential's cell as it was.", "In our tests the cohesive energies of 22 transition metals missed by 0.4 eV per atom on average, and a compound carries its elements' errors in proportion.", "The states at the Fermi level are averaged over about 0.1 eV.", "A label such as Ba1 counts that element's sites, in the structure's order.", "The formation energy is relative to bcc Ba, fcc Pd (ferromagnetic in r²SCAN, unlike the real metal; the moments lower that metal by about 10 meV per Pd atom) and α-Ga.", "Our list of phases has no other structure of this formula, so none was compared."], "values": {"formation_energy_eV_per_atom": -0.576, "energy_above_hull_meV_per_atom": 63, "cohesive_energy_eV_per_atom": 3.51, "band_gap_eV": 0.0, "states_at_fermi_level_per_eV_per_atom": 0.26, "unenhanced_sommerfeld_coefficient_mJ_per_K2_per_mol_of_atoms": 0.61, "density_g_per_cm3": 6.77, "volume_Å3_per_atom": 22.57, "magnetic_order": "none", "dimensions_of_bonding": 3, "is_polar": false, "nearest_neighbours_Å": {"Pd–Ga": 2.51, "Ba–Pd": 3.22, "Ba–Ga": 3.37}, "neighbours": {"Ba1": "12 Ga (4 at 3.61 and 8 at 3.76 Å), 4 Pd at 3.68 Å and 4 Ba (2 at 3.96 and 2 at 4.41 Å)", "Ba2": "4 Pd (2 at 3.22 and 2 at 3.60 Å), 10 Ga (4 at 3.37, 4 at 3.38 and 2 at 3.72 Å) and 1 Ba at 3.96 Å", "Pd1": "4 Ga at 2.73 Å and 4 Ba at 3.22 Å", "Pd2": "6 Ga (2 at 2.51 and 4 at 2.63 Å), 2 Pd at 3.52 Å and 4 Ba (2 at 3.60 and 2 at 3.68 Å)", "Ga1": "3 Pd (2 at 2.63 and 1 at 2.73 Å), 4 Ga (1 at 2.64, 1 at 2.75 and 2 at 2.76 Å) and 3 Ba (2 at 3.37 and 1 at 3.61 Å)", "Ga2": "1 Pd at 2.51 Å, 3 Ga (1 at 2.64 and 2 at 2.76 Å) and 5 Ba (2 at 3.38, 1 at 3.72 and 2 at 3.76 Å) [2 more Ga at 3.27 Å]"}, "lowest_mixture_of_other_formulas": [{"formula": "BaPd2Ga2", "space_group": "P2_1/c", "share_of_atoms": 0.536, "formation_energy_eV_per_atom": -0.739, "structure_is_by_analogy": true}, {"formula": "BaGa4", "space_group": "I4/mmm", "share_of_atoms": 0.357, "formation_energy_eV_per_atom": -0.509, "structure_is_from": "the Materials Project"}, {"formula": "BaGa2", "space_group": "P6/mmm", "share_of_atoms": 0.107, "formation_energy_eV_per_atom": -0.577, "structure_is_from": "the Materials Project"}], "energy_above_that_mixture_meV_per_atom": 63}, "structure": {"cell": {"a": 4.41, "b": 11.377, "c": 12.595}, "sites": [["Ba", "2a", 0, 0, 0], ["Ba", "4i", 0, 0, 0.314], ["Pd", "2d", 0.5, 0, 0.5], ["Pd", "4h", 0, 0.2407, 0.5], ["Ga", "8l", 0, 0.293, 0.1091], ["Ga", "8l", 0, 0.3266, 0.3162]], "relaxed_in": "r²SCAN", "before_relaxation": {"source": "a calculated one from the Alexandria database", "space_group": "Immm", "cell": {"a": 4.481, "b": 11.266, "c": 12.841}, "sites": [["Ba", "2a", 0, 0, 0], ["Ba", "4i", 0, 0, 0.3154], ["Pd", "2d", 0.5, 0, 0.5], ["Pd", "4h", 0, 0.2416, 0.5], ["Ga", "8l", 0, 0.2928, 0.1092], ["Ga", "8l", 0, 0.3307, 0.3173]]}}, "notes_on_the_results": {"notes": ["No moments survive from a start with parallel spins.", "Its electrons could fill whole bands, but these overlap the next by at least 1.35 eV."]}, "run_times": {"relaxation_and_ground_state": ["The learned potential PET-MAD, first guess at the structure, which DFT may not use (14 atoms): 10 s on 4 vCPUs (AMD EPYC).", "r²SCAN single point, 2 runs (14 atoms): 15 s (135 k-points, light settings) and 16 s (45 k-points, spin-polarised) on 4 vCPUs (AMD EPYC).", "r²SCAN single point, 2 runs (14 atoms): 12 s (135 k-points, spin-polarised, light settings) and 21 s (288 k-points) on 16 vCPUs (Intel Xeon).", "r²SCAN relaxation, 2 runs (14 atoms): 13 s (288 k-points, 4 steps) and 15 s (135 k-points, 6 steps) on 16 vCPUs.", "r²SCAN single point with band energies (14 atoms, 160 k-points, bands at 126 k-points): 25 s on 16 vCPUs (Intel Xeon).", "Together these used 26 vCPU-minutes."]}}